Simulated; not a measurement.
{"formula": "MgRu2O8", "space_group": "P1", "property": "effective masses", "method": {"name": "r²SCAN+rVV10 without spin–orbit coupling or phonons, as the bare bands' conductivity masses, averaged over each edge's carriers at 300 K", "program": "The DFT code and BoltzTraP2 26.3.1", "known_error": "We have no test on magnets or on bands as narrow as its electrons' and holes', whose masses depend strongly on the functional, and whose real carriers often hop as small polarons."}, "notes": ["A carrier's mass is the harmonic mean over directions.", "The distance to the next band is the least at one k-point, among the states within 0.1 eV of the edge.", "A density-of-states mass is that of one band with both spins which would hold as many carriers.", "The moments are held in their order, which a real crystal may have lost at 300 K. Another order, even of nearly the same energy, can halve or double a heavy mass.", "Coordinates of k are in the reciprocal axes of the conventional cell.", "The remaining notes are on the crystal's structure and ground state.", "Without a U, the gap in r²SCAN+rVV10 of a compound with moments on an open d shell can be several times too narrow.", "r²SCAN+rVV10 can choose the wrong magnetic order, or give one to a crystal that really has none."], "caution": "Some of these results are doubtful; see the notes after them.", "values": {"electron_mass_mₑ": 5.2, "electron_masses_by_direction_mₑ": {"at 19° from the normal to the ab plane": 2.5, "at 29° from the normal to the bc plane": 7.0, "at 35° from b": 35}, "electron_density_of_states_mass_mₑ": 5.7, "effective_density_of_conduction_states_at_300_K_per_cm3": 3.4e+20, "conduction_bottom_at": "zone-boundary point k = (0, 0.5, 0.5)", "distance_to_the_next_conduction_band_of_its_spin_eV": 0.03, "distance_to_the_conduction_bottom_of_the_other_spin_eV": 0.22, "hole_mass_mₑ": 17, "hole_masses_by_direction_mₑ": {"at 20° from c": 8.7, "at 16° from the normal to the bc plane": 28, "at 8° from b": 41}, "hole_density_of_states_mass_mₑ": 11, "effective_density_of_valence_states_at_300_K_per_cm3": 9.2e+20, "valence_top_at": "zone-boundary point k = (0.5, 0.5, 0.5)", "distance_to_the_next_valence_band_of_its_spin_eV": 0.11, "distance_to_the_valence_top_of_the_other_spin_eV": 1.63}, "structure": {"cell": {"a": 5.471, "b": 5.574, "c": 6.873, "alpha": 70.9, "beta": 72.42, "gamma": 67.31}, "sites": [["Mg", "1a", 0, 0, 0], ["Ru", "1a", 0.3112, 0.2655, 0.4913], ["Ru", "1a", 0.6865, 0.6615, 0.0789], ["O", "1a", 0.0498, 0.2632, 0.7068], ["O", "1a", 0.2395, 0.1875, 0.3024], ["O", "1a", 0.3554, 0.5736, 0.4053], ["O", "1a", 0.3842, 0.8596, -0.0062], ["O", "1a", 0.5913, 1.0347, 0.5695], ["O", "1a", 0.7882, 0.7722, 0.2443], ["O", "1a", 0.773, 0.314, 0.1177], ["O", "1a", 0.9264, 0.7649, 0.8604]], "relaxed_in": "r²SCAN+rVV10", "starting_structure": "a calculated one from the Materials Project"}, "ground_state": {"method": "r²SCAN+rVV10", "program": "dft", "energy_above_hull_meV_per_atom": 245, "magnetic_order": "ferromagnetic", "kind_of_order_is_decided_in_this_method": false}, "notes_on_the_results": {"notes": ["The gap of these bands, 0.15 eV, is well under HSE06's, 0.58, but HSE06 can overstate the gaps of such compounds, so either may be the nearer.", "The real crystal may be a metal, without these band edges.", "The remaining notes are on the crystal's structure and ground state.", "The crystal's relaxation moved far from the starting structure.", "The crystal's strongest bonds, judged by their lengths, formed layers before its relaxation, and now form a three-dimensional network.", "Started from a learned potential's guess instead, DFT relaxes the crystal into another form, with space group P1 and 13.56 Å³ per atom, which is 43 meV per atom lower.", "Another structure of this formula, one from the Materials Project in space group C2/m, lies 84 meV per atom below the crystal.", "The ground state leaves out spin–orbit coupling, which is strong on Ru, and can change or remove the moments, and with them the order and any gap."]}, "run_times": {"this_property": ["r²SCAN+rVV10 single point with band energies, 5 runs (11 atoms, 224 k-points, spin-polarised): from 16 s (bands at 2 k-points) to 40 s (bands at 320 k-points) on 16 vCPUs (AMD EPYC), summing to 2.6 min.", "BoltzTraP2, band interpolation and Boltzmann transport (11 atoms, 6 bands, 425 irreducible k-points): 5 s on 4 vCPUs (Intel Xeon).", "Together these used 42 vCPU-minutes."]}}